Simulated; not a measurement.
{"formula": "Ti3Br7Cl", "space_group": "Cm", "property": "relaxed structure and formation energy", "method": {"name": "r²SCAN+U+rVV10 (U = 1.4 eV on Ti)", "program": "dft", "known_error": "On oxides and halides with a U in our tests, it missed measured formation enthalpies by 0.03 eV per atom and volumes by 2% on average. Its competing phases and elements may have used any of our builds. Put on one zero, their energies agreed within 0.13 meV per atom in nine of ten, but about one magnetic run in fifty ended in another state."}, "notes": ["A learned potential took the relaxation's first steps, and DFT finished it. No distortion of lower symmetry was looked for, except any that an order of spins or orbitals brings, so the crystal may be unstable against one.", "The hull is built from a list of measured and predicted phases of these elements, in the same method. Most of those were relaxed by a learned potential and then loosely by DFT, which in a few left the potential's cell as it was.", "The energies of the metals with a U, and of O₂, F₂ and Cl₂, each have a shift that is fitted to measured formation enthalpies.", "A label such as Ti1 counts that element's sites, in the structure's order.", "The formation energy is relative to Ti's fitted energy, solid Br₂ and Cl₂'s fitted energy.", "Our list of phases has no other structure of this formula, so none was compared.", "In our tests on five chlorides and bromides, the gap in r²SCAN with a U was up to 1.5 eV too narrow.", "r²SCAN+U+rVV10 can choose the wrong magnetic order, or give one to a crystal that really has none.", "With a U, an order of the d orbitals can distort a crystal far more than it really does."], "caution": "Some of these results are doubtful; see the notes after them.", "values": {"formation_energy_eV_per_atom": -1.487, "energy_above_hull_meV_per_atom": 10, "band_gap_eV": 0.6, "gap_is_direct": false, "least_direct_gap_eV": 0.64, "density_g_per_cm3": 4.13, "volume_Å3_per_atom": 26.99, "magnetic_order": "ferromagnetic", "kind_of_order_is_decided_in_this_method": false, "net_moment_μB_per_formula_unit": 4.0, "dimensions_of_bonding": 2, "is_polar": true, "nearest_neighbours_Å": {"Ti–Cl": 2.53, "Ti–Br": 2.55}, "neighbours": {"Ti1 and Ti2": "1 Cl at 2.53 to 2.58 Å and 5 Br at 2.55 to 2.70 Å [TiClBr₅ octahedron, angles 86 to 95°]", "Br1, Br2, Br4 and Br5": "2 Ti at 2.55 to 2.66 Å (90 to 94° apart)", "Br3": "3 Ti (2 at 2.66 and 1 at 2.70 Å)", "Cl": "3 Ti (2 at 2.53 and 1 at 2.58 Å)"}, "shortest_distances_of_other_pairs_Å": {"Ti–Ti": 3.67}, "lowest_mixture_of_other_formulas": [{"formula": "TiBr3", "space_group": "P-1", "share_of_atoms": 0.727, "formation_energy_eV_per_atom": -1.432, "structure_is_from": "the Materials Project"}, {"formula": "TiBr2", "space_group": "P-3m1", "share_of_atoms": 0.136, "formation_energy_eV_per_atom": -1.465, "structure_is_from": "the Materials Project"}, {"formula": "TiCl2", "space_group": "P-3m1", "share_of_atoms": 0.136, "formation_energy_eV_per_atom": -1.881, "structure_is_from": "the Materials Project"}], "energy_above_that_mixture_meV_per_atom": 10}, "structure": {"cell": {"a": 12.793, "b": 7.57, "c": 6.132, "beta": 90.19}, "sites": [["Ti", "2a", 0, 0, 0], ["Ti", "4b", 0.2468, 0.2475, 0.9986], ["Br", "2a", 0.329, 0, 0.7604], ["Br", "2a", 0.6653, 0, 0.2327], ["Br", "2a", 0.8263, 0, 0.7476], ["Br", "4b", 0.0856, 0.2467, 0.7528], ["Br", "4b", 0.4097, 0.2517, 0.2409], ["Cl", "2a", 0.1708, 0, 0.2262]], "relaxed_in": "r²SCAN+U+rVV10 (U = 1.4 eV on Ti)", "before_relaxation": {"source": "a calculated one from the Alexandria database", "space_group": "P3m1", "cell": {"a": 7.178, "c": 7.004}, "sites": [["Ti", "3d", 0.1901, 0.8099, 0], ["Br", "1a", 0, 0, 0.2028], ["Br", "3d", 0.4987, 0.5013, 0.2321], ["Br", "3d", 0.8337, 0.1663, 0.7989], ["Cl", "1b", "1/3", "2/3", 0.7557]]}}, "notes_on_the_results": {"notes": ["The crystal's relaxation began in space group P3m1 with 11 atoms in the primitive cell, and didn't keep that symmetry.", "Through its 5 Br and 1 Cl, each Ti shares edges with 4 Ti.", "The strongest bonds, judged by their lengths, form layers, and the shortest contact between those is Br–Br at 3.76 Å.", "The magnetic order is undecided, since the lowest states are too close to rank with confidence.", "Occupations of the d shells' natural orbitals, out of 1 for each spin, with U = 1.4 eV on Ti: Ti2, majority 0.99, 0.33, 0.21, 0.16, 0.12 and minority 0.24, 0.20, 0.10, 0.07, 0.05; Ti1, majority 0.93, 0.87, 0.20, 0.15, 0.07 and minority 0.16, 0.14, 0.06, 0.04 × 2.", "The electrons with a U may settle in several states, and this is the lowest that a search found in this cell. The orbitals with a U have less symmetry than the starting structure, and the atoms were free to follow.", "The band gap is indirect, from the zone-boundary point k = (1, 0, 0) to the zone-boundary point k = (1, 0, −0.5). Both edges of the gap belong to the majority spin. The least direct gap within one spin lies at the zone-boundary point k = (1, 0, 0). Here k is in the reciprocal axes of the conventional cell."]}, "run_times": {"relaxation_and_ground_state": ["The learned potential PET-MAD, first guess at the structure, which DFT may not use (11 atoms): 12 s on 4 vCPUs (Intel Xeon).", "r²SCAN+U+rVV10 single point, 2 runs (11 atoms, 48 k-points, spin-polarised): 54 to 74 s each on 4 vCPUs (Intel Xeon).", "r²SCAN+U+rVV10 search for the lowest filling of the orbitals, 3 runs (11 atoms, spin-polarised, light settings): from 34 s (9 k-points) to 8.4 min (12 k-points) on 4 vCPUs (Intel Xeon), summing to 11 min.", "r²SCAN+U+rVV10 single point, 13 runs (11 atoms): from 16 s (48 k-points, light settings) to 86 s (48 k-points, spin-polarised) on 4 vCPUs (Intel Xeon), summing to 8.8 min.", "r²SCAN+U+rVV10 single point, 15 runs (spin-polarised): from 7 s to 25 s (both of those: 22 atoms, 24 k-points, light settings) on 16 vCPUs, summing to 3.2 min.", "r²SCAN+U+rVV10 relaxation, 5 runs (spin-polarised): from 10 s (11 atoms, 120 k-points, 2 steps) to 32 s (22 atoms, 60 k-points, 2 steps) on 16 vCPUs, summing to 2.0 min.", "r²SCAN+U+rVV10 single point with band energies, 2 runs (11 atoms, 120 k-points, spin-polarised): 9 s (bands at 10 k-points) and 39 s (bands at 124 k-points) on 16 vCPUs.", "Together these used 3.1 vCPU-hours."]}}